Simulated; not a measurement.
{"formula": "C14H14O7Zn", "space_group": "P2_1", "property": "relaxed structure and formation energy", "method": {"name": "r²SCAN+rVV10", "program": "dft", "known_error": "On molecular and organic crystals with hydrogen in our tests, none with a Hubbard U, it put 14 formation energies 0.1 eV per atom below their measured enthalpies, and made volumes 5% too small, on average. Its competing phases and elements may have used any of our builds. Put on one zero, their energies agreed within 0.13 meV per atom in nine of ten, but about one magnetic run in fifty ended in another state."}, "notes": ["The hull is built from a list of measured and predicted phases of these elements, in the same method. Most of those were relaxed by a learned potential and then loosely by DFT, which in a few left the potential's cell as it was.", "The formation energy leaves out zero-point energy, which matters with so much hydrogen.", "An organic compound can lie far above the hull and still keep, since its bonds change only over high barriers.", "The groups are judged by their atoms' distances, and leave out bonds to metals.", "A label such as H1 counts that element's sites, in the structure's order.", "The formation energy is relative to hcp Zn, H₂ molecules, graphite and O₂ molecules.", "Our list of phases has no other structure of this formula, so none was compared.", "The gap in r²SCAN+rVV10 is typically 20 to 30% too narrow, by our tests."], "structure": {"cell": {"a": 5.956, "b": 7.099, "c": 15.706, "beta": 96.25}, "sites": [["Zn", "2a", 0.2161, -0.0194, 0.3415], ["H", "2a", -0.0267, 0.8518, 0.4564], ["H", "2a", 0.0275, 0.9156, 0.762], ["H", "2a", 0.1367, 0.9737, 0.066], ["H", "2a", 0.1394, 0.6827, 0.4442], ["H", "2a", 0.1768, 0.9887, 0.9117], ["H", "2a", 0.3163, 0.5355, 0.3229], ["H", "2a", 0.2895, 0.7927, 0.5991], ["H", "2a", 0.276, 0.9905, 0.6677], ["H", "2a", 0.3689, 0.4201, 0.6788], ["H", "2a", 0.345, 0.0242, 0.5624], ["H", "2a", 0.3575, 0.7265, 0.0019], ["H", "2a", 0.3873, 0.4114, 0.5798], ["H", "2a", 0.4091, 0.7153, 0.8446], ["H", "2a", 0.495, 0.3067, 0.8496], ["C", "2a", 0.0088, 0.9304, 0.8971], ["C", "2a", 0.0347, 0.423, 0.9488], ["C", "2a", 0.0741, 0.3917, 0.1858], ["C", "2a", 0.0673, 0.4308, 0.7941], ["C", "2a", 0.1212, 0.3925, 0.0347], ["C", "2a", 0.1661, 0.3919, 0.8832], ["C", "2a", 0.2517, 0.3446, 0.4224], ["C", "2a", 0.2919, 0.3135, 0.2029], ["C", "2a", 0.3437, 0.3171, 0.0531], ["C", "2a", 0.3872, 0.4035, 0.3501], ["C", "2a", 0.3907, 0.3266, 0.9015], ["C", "2a", 0.3648, 0.9292, 0.6172], ["C", "2a", 0.4257, 0.2777, 0.139], ["C", "2a", 0.4741, 0.2847, 0.9843], ["O", "2a", 0.0677, 0.7944, 0.4161], ["O", "2a", 0.1449, 0.9027, 0.2233], ["O", "2a", 0.1687, 0.1819, 0.4235], ["O", "2a", 0.1862, 0.4943, 0.7396], ["O", "2a", 0.2314, 0.4639, 0.4808], ["O", "2a", 0.3697, 0.2593, 0.2854], ["O", "2a", 0.4696, 0.3814, 0.6354]], "relaxed_in": "r²SCAN+rVV10", "before_relaxation": {"source": "a measured one from the Crystallography Open Database", "space_group": "P2_1", "cell": {"a": 6.056, "b": 7.369, "c": 15.825, "beta": 96.6}, "sites": [["Zn", "2a", 0.2138, 0, 0.3463], ["H", "2a", 0.0067, 0.8586, 0.4646], ["H", "2a", 0.0319, 0.912, 0.7819], ["H", "2a", 0.1145, 0.9591, 0.0737], ["H", "2a", 0.147, 0.7215, 0.4378], ["H", "2a", 0.1622, 0.9733, 0.9208], ["H", "2a", 0.2901, 0.5243, 0.311], ["H", "2a", 0.3239, 0.8467, 0.6123], ["H", "2a", 0.3272, 0.9938, 0.684], ["H", "2a", 0.3811, 0.4453, 0.664], ["H", "2a", 0.3817, 0.0487, 0.5929], ["H", "2a", 0.4026, 0.7265, 0.0078], ["H", "2a", 0.4108, 0.4614, 0.5781], ["H", "2a", 0.4562, 0.7248, 0.8517], ["H", "2a", 0.4716, 0.2998, 0.8552], ["C", "2a", 0.0215, 0.9232, 0.9077], ["C", "2a", 0.0295, 0.4162, 0.9402], ["C", "2a", 0.0559, 0.3873, 0.175], ["C", "2a", 0.0677, 0.4262, 0.7876], ["C", "2a", 0.1103, 0.3847, 0.0266], ["C", "2a", 0.1611, 0.384, 0.8774], ["C", "2a", 0.2399, 0.3636, 0.4141], ["C", "2a", 0.2689, 0.313, 0.1946], ["C", "2a", 0.3263, 0.3109, 0.0471], ["C", "2a", 0.3606, 0.4163, 0.3384], ["C", "2a", 0.3803, 0.3167, 0.8979], ["C", "2a", 0.3958, 0.9549, 0.6353], ["C", "2a", 0.4035, 0.2744, 0.1335], ["C", "2a", 0.4566, 0.277, 0.9799], ["O", "2a", 0.0968, 0.8285, 0.4296], ["O", "2a", 0.138, 0.9069, 0.2323], ["O", "2a", 0.1645, 0.2065, 0.4202], ["O", "2a", 0.1871, 0.4922, 0.7373], ["O", "2a", 0.2244, 0.4815, 0.4691], ["O", "2a", 0.3426, 0.2675, 0.2786], ["O", "2a", 0.4697, 0.4273, 0.6269]]}}, "values": {"formation_energy_eV_per_atom": -0.494, "energy_above_hull_meV_per_atom": 150, "cohesive_energy_eV_per_atom": 5.0, "band_gap_eV": 2.92, "gap_is_direct": true, "least_direct_gap_eV": 2.92, "density_g_per_cm3": 1.81, "volume_Å3_per_atom": 9.17, "magnetic_order": "none", "covalent_groups_of_non_metals_per_formula_unit": {"H2O": 2, "C14H10O5": 1}, "dimensions_of_bonding": 1, "is_polar": true, "nearest_neighbours_Å": {"H–O": 0.98, "H–C": 1.08, "C–O": 1.25, "C–C": 1.37, "Zn–O": 1.94}, "neighbours": {"Zn": "6 O (4 at 1.94 to 2.03 and 2 at 2.39 to 2.59 Å)", "H1 and H12": "1 O at 0.98 Å, facing 1 O at 1.76 to 1.83 Å (O–H···O 172 to 178°)", "H2, H3, H5, H6, H7, H8, H10, H11, H13 and H14": "1 C at 1.08 to 1.10 Å", "H4 and H9": "1 O at 0.98 to 0.99 Å, facing 1 O at 1.61 to 1.73 Å (O–H···O 170 to 173°)", "C1, C2, C3, C11, C13 and C14": "1 H at 1.08 to 1.09 Å and 2 C at 1.37 to 1.42 Å (C–C–C 119 to 121°)", "C4 and C7": "2 O at 1.25 to 1.28 Å (122° apart) and 1 C at 1.48 to 1.52 Å", "C5, C6 and C9": "3 C at 1.38 to 1.48 Å", "C8": "2 C at 1.37 and 1.41 Å and 1 O at 1.38 Å", "C10": "1 H at 1.10 Å, 1 O at 1.44 Å and 2 C at 1.52 Å", "C12": "3 H at 1.09 Å and 1 C at 1.52 Å", "O1 and O7": "2 H at 0.98 to 0.99 Å (106 to 107° apart) and 1 Zn at 2.00 to 2.03 Å", "O2 and O3": "1 C at 1.26 to 1.28 Å and 1 Zn at 1.94 to 1.97 Å (C–O–Zn 106 to 125°)", "O4": "1 C at 1.25 Å and 1 Zn at 2.59 Å (C–O–Zn 76°)", "O5": "1 C at 1.26 Å", "O6": "2 C at 1.38 and 1.44 Å (117° apart) and 1 Zn at 2.39 Å"}, "shortest_distances_of_other_pairs_Å": {"Zn–C": 2.59}, "lowest_mixture_of_other_formulas": [{"formula": "H2O", "space_group": "R-3", "share_of_atoms": 0.5, "formation_energy_eV_per_atom": -1.067, "structure_is_from": "the Materials Project"}, {"formula": "C", "share_of_atoms": 0.375}, {"formula": "CH4", "space_group": "I-43m", "share_of_atoms": 0.069, "formation_energy_eV_per_atom": -0.258, "structure_is_from": "the Materials Project"}, {"formula": "ZnO", "space_group": "P6_3mc", "share_of_atoms": 0.056, "formation_energy_eV_per_atom": -1.665, "structure_is_from": "the Materials Project"}], "energy_above_that_mixture_meV_per_atom": 150}, "measured": ["Measured at an unlisted temperature: a = 6.056 Å, b = 7.369 Å, c = 15.825 Å and β = 96.60° (Huang et al., RSC Adv., 2017; COD 7227945). The relaxed volume is 5.9% smaller. In the measured cell, the relaxed fractional coordinates put the farthest atom 0.52 Å from its measured place."], "notes_on_the_results": {"notes": ["DFT reaches this structure both by itself and after a learned potential has taken the relaxation's first steps. No distortion of lower symmetry was looked for, except any that an order of spins or orbitals brings, so the crystal may be unstable against one.", "Its volume ends 6% smaller than in the measured structure from which it began. The calculation leaves out thermal and zero-point expansion.", "The strongest bonds, judged by their lengths, form chains, and the shortest contact between those is H–O at 1.61 Å. Between atoms other than H it is O–O at 2.60 Å.", "No moments survive from a start with parallel spins.", "The band gap is direct, at the zone-boundary point k = (0.5, 0, 0). Here k is in the reciprocal axes of the conventional cell."]}, "run_times": {"relaxation_and_ground_state": ["The learned potential PET-MAD, first guess at the structure, which DFT may not use (72 atoms): 39 s on 4 vCPUs (AMD EPYC).", "r²SCAN+rVV10 single point, 2 runs (72 atoms, 18 k-points, spin-polarised): 24 to 29 s each on 16 vCPUs (AMD EPYC).", "r²SCAN+rVV10 relaxation, 3 runs (72 atoms): from 29 s (18 k-points, 12 steps) to 43 s (12 k-points, 13 steps) on 16 vCPUs (AMD EPYC), summing to 1.8 min.", "r²SCAN+rVV10 single point with band energies, 3 runs (72 atoms, 18 k-points): from 25 s (bands at 17 k-points) to 39 s (bands at 42 k-points) on 16 vCPUs (AMD EPYC), summing to 94 s.", "Together these used 71 vCPU-minutes."]}}